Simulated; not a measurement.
{"formula": "Mg6AgGa2", "space_group": "C2/m", "property": "Bader charges", "method": {"name": "r²SCAN, with Bader's analysis of the density", "program": "our DFT code", "known_error": "In our tests on over 100 crystals, our DFT code's and VASP's mean charges of an element differed by 0.01 e in the median, and by about 0.3 e at most, in perchlorates, where our DFT code's match a calculation with all the electrons."}, "notes": ["Sites are numbered by element in the order of the structure's list, and are given only where an element's atoms differ by 0.05 e or more.", "A Bader charge is not an oxidation state: in a salt it's usually smaller, and in an alloy it also counts how the atoms share the space.", "Our own script averages the atoms' charges, and gives any maximum of the density on a bond between two like atoms of a non-metal or metalloid to those atoms.", "Electrons between the atoms, as in an electride, count as an atom's unless the density has a maximum there."], "values": {"mean_charges_e": {"Mg": 1.16, "Ag": -1.73, "Ga": -2.61}, "charges_of_unlike_sites_e": {"Mg1": 1.29, "Mg2": 0.67, "Mg3": 1.52}, "mean_basin_volumes_Å3": {"Mg": 10.3, "Ag": 32.7, "Ga": 40.9}}, "structure": {"cell": {"a": 8.265, "b": 4.811, "c": 8.859, "beta": 89.82}, "sites": [["Mg", "4i", 0.0008, 0, 0.6845], ["Mg", "4i", 0.3332, 0, 0.4474], ["Mg", "4i", 0.3329, 0, 0.0988], ["Ag", "2a", 0, 0, 0], ["Ga", "4i", 0.335, 0, 0.7679]], "relaxed_in": "r²SCAN", "starting_structure": "a calculated one from the Alexandria database"}, "ground_state": {"method": "r²SCAN", "program": "our DFT code", "energy_above_hull_meV_per_atom": 79, "magnetic_order": "none"}, "notes_on_the_results": {"notes": ["The remaining notes are on the crystal's structure and ground state.", "The crystal's structure is within 0.1 Å of space group P-3m1."]}, "run_times": {"this_property": ["Our DFT code, r²SCAN single point with Bader charges (9 atoms, 540 k-points): 16 s on 16 vCPUs (Intel Xeon)."]}}